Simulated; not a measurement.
{"formula": "NiRhZn", "space_group": "P-3m1", "property": "optical response and colour of a metal", "method": {"name": "r²SCAN", "program": "dft", "known_error": "In our tests on 21 metals, its reflectance near 633 nm missed the measured one by 4 percentage points in the median, but by 19 to 28 in copper, TiN and AuAl₂, and in an earlier test by 38 in VN."}, "notes": ["The spectrum is that of independent particles, without local fields or spin–orbit coupling. The free electrons' damping isn't calculated, but taken as 0.1 eV. The transitions between bands are smeared by 0.1 eV, and their lifetimes, which would smooth peaks and dips, are left out.", "A reflectance is a flat surface's at normal incidence, and the colour is that of its mirror reflection in daylight. They and ε are means over polarisations. The film is free-standing and has that mean ε, and the sunlight is AM1.5G. The sphere is far smaller than the wavelength, and a value for a range is a mean over photon energy.", "These are the figures of the magnetic order that is given, and can change much with that order. The plasma energy and colour can be far off if the moments are false.", "The lowest plasmon is taken as the first energy at which ε₁ rises through zero with an ε₂ under 2, or under 5 if that zero is sharp. The strongest peak of energy loss can lie far higher. Over 8 eV ε₁ often grazes zero, so the plasmon can be many eV wide, and another zero could have counted. Its energy hasn't been tested against measurement.", "The remaining notes are on the crystal's structure and ground state.", "r²SCAN can give a metal moments that are too large, or that the real one lacks, and can choose the wrong order."], "values": {"unscreened_plasma_energy_of_free_electrons_eV": 3.97, "least_unscreened_plasma_energy_over_polarisations_eV": 3.84, "polarisation_of_plasmon_and_onset": "none, as they are those of the mean ε", "lowest_plasmon_eV": 13.43, "interband_onset_eV": null, "reflectance_percent": {"450 nm": 58, "550 nm": 66, "633 nm": 63, "650 nm": 63}, "permittivity_at_633_nm": {"ε1": -5.7, "ε2": 29}, "interband_ε2": {"0.5 eV": 47, "0.75 eV": 58, "1 eV": 52, "1.25 eV": 44, "1.5 eV": 37, "2 eV": 28, "3 eV": 13, "5 eV": 6.3}, "plasmonic_quality_−ε1/ε2_at_633_nm": 0.2, "colour_CIELAB": {"L*": 84, "a*": -2, "b*": 5, "C*": 6}, "sunlight_absorbed_by_an_opaque_piece_percent": 36, "daylight_through_a_10_nm_film_percent": 18, "width_of_hyperbolic_range_eV": 0.0, "absorption_of_a_small_sphere_in_water_um2_per_um3": {"400 to 700 nm": 15, "700 to 1350 nm": 3.7}, "mean_interband_ε2_from_800_to_2500_nm": 49}, "structure": {"cell": {"a": 4.141, "c": 5.057}, "sites": [["Ni", "1a", 0, 0, 0], ["Ni", "1b", 0, 0, 0.5], ["Rh", "2d", "1/3", "2/3", 0.1643], ["Zn", "2d", "1/3", "2/3", 0.6614]], "relaxed_in": "r²SCAN", "starting_structure": "a calculated one from the Alexandria database"}, "ground_state": {"method": "r²SCAN", "program": "dft", "energy_above_hull_meV_per_atom": 72, "magnetic_order": "ferromagnetic"}, "notes_on_the_results": {"notes": ["The free electrons' plasma energy is 3.97 eV (3.8 across c and 4.2 along c). The mean ε₁ first rises through zero at 0.51 eV, but with an ε₂ of 59 that is too damped to count as a plasmon. The lowest zero that is sharp, or has little loss, is the plasmon at 13.43 eV.", "Up to 8 eV, the mean ε₂ of the transitions between bands has a local peak of 60 at 0.7 eV. It is already over 1 at 0.3 eV, the lowest energy that is looked at, so no onset is given. A clear window, in which it stays under 1 just above the plasmon, is looked for only where the plasmon lies under 5 eV.", "The absorption of a small sphere of it in water has no strong, clear peak between 0.5 and 5 eV, but rises to 71 μm² per μm³ by 5 eV. The sphere's plasmon needs ε₁ near −3.5 and a small ε₂.", "From 6.02 eV to 6.63 eV, ε₁ is negative for one polarisation and positive for another, and that is the widest of several such stretches. But to count as hyperbolic it has to be larger in size than ε₂ in both, and no such range is 0.05 eV wide. Within that stretch it comes nearest at 6.20 eV, where ε is 0.36 + 5.1i across c and −1.2 + 4.1i along c."]}, "run_times": {"this_property": ["r²SCAN single point with independent-particle optics (6 atoms, 1,152 k-points, 95 bands, k·p interpolation between the k-points, spin-polarised): 3.4 min on 4 vCPUs (Intel Xeon)."]}}